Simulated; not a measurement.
{"formula": "Zr2NiRh", "space_group": "P2_1/m", "property": "relaxed structure and formation energy", "method": {"name": "r²SCAN", "program": "dft", "known_error": "On alloys and other crystals with few anions or none in our tests, it missed measured formation enthalpies by 0.05 eV per atom and volumes by 1.5% on average. Its competing phases and elements may have used any of our builds. Put on one zero, their energies agreed within 0.13 meV per atom in nine of ten, but about one magnetic run in fifty ended in another state."}, "notes": ["A learned potential took the relaxation's first steps, and DFT finished it. No distortion of lower symmetry was looked for, except any that an order of spins or orbitals brings, so the crystal may be unstable against one.", "The hull is built from a list of measured and predicted phases of these elements, in the same method. Most of those were relaxed by a learned potential and then loosely by DFT, which in a few left the potential's cell as it was.", "In our tests the cohesive energies of 22 transition metals missed by 0.4 eV per atom on average, and a compound carries its elements' errors in proportion.", "The states at the Fermi level are averaged over about 0.1 eV.", "A label such as Zr1 counts that element's sites, in the structure's order.", "The formation energy is relative to ω-Zr (lower in r²SCAN than its usual form), ferromagnetic fcc Ni and fcc Rh."], "structure": {"cell": {"a": 5.291, "b": 4.184, "c": 6.601, "beta": 108.05}, "sites": [["Zr", "2e", 0.2127, 0.25, 0.4313], ["Zr", "2e", 0.225, 0.25, 0.9309], ["Ni", "2e", 0.6758, 0.25, 0.2992], ["Rh", "2e", 0.6783, 0.25, 0.789]], "relaxed_in": "r²SCAN", "before_relaxation": {"source": "a calculated one from the Alexandria database", "space_group": "P2_1/m", "cell": {"a": 5.309, "b": 4.227, "c": 6.638, "beta": 107.64}, "sites": [["Zr", "2e", 0.2111, 0.25, 0.4316], ["Zr", "2e", 0.2229, 0.25, 0.9313], ["Ni", "2e", 0.6764, 0.25, 0.2984], ["Rh", "2e", 0.6768, 0.25, 0.7886]]}}, "values": {"formation_energy_eV_per_atom": -0.651, "energy_above_hull_meV_per_atom": 12, "cohesive_energy_eV_per_atom": 6.02, "band_gap_eV": 0.0, "states_at_fermi_level_per_eV_per_atom": 0.76, "unenhanced_sommerfeld_coefficient_mJ_per_K2_per_mol_of_atoms": 1.78, "density_g_per_cm3": 8.23, "volume_Å3_per_atom": 17.36, "magnetic_order": "none", "dimensions_of_bonding": 3, "is_polar": false, "nearest_neighbours_Å": {"Zr–Ni": 2.69, "Zr–Rh": 2.71}, "neighbours": {"Zr1": "4 Ni (2 at 2.69, 1 at 2.70 and 1 at 2.84 Å), 3 Rh (2 at 2.71 and 1 at 2.83 Å) and 8 Zr at 3.28 to 3.57 Å", "Zr2": "3 Ni (2 at 2.73 and 1 at 2.83 Å), 4 Rh (2 at 2.73, 1 at 2.75 and 1 at 2.83 Å) and 8 Zr at 3.28 to 3.50 Å", "Ni": "7 Zr at 2.69 to 2.84 Å and 3 Rh (2 at 2.75 and 1 at 3.23 Å)", "Rh": "7 Zr at 2.71 to 2.83 Å and 3 Ni (2 at 2.75 and 1 at 3.23 Å)"}, "lowest_mixture_of_other_formulas": [{"formula": "ZrNi", "space_group": "Cmcm", "share_of_atoms": 0.5, "formation_energy_eV_per_atom": -0.456, "structure_is_from": "the Materials Project"}, {"formula": "ZrRh", "space_group": "Pnma", "share_of_atoms": 0.5, "formation_energy_eV_per_atom": -0.871, "structure_is_from": "the Materials Project"}], "energy_above_that_mixture_meV_per_atom": 12}, "notes_on_the_results": {"notes": ["Another structure of this formula, one built by analogy with a form of Zr₂CoNi, in space group Amm2, lies 6 meV per atom above the crystal.", "No lower state came from starting with parallel or opposed spins."]}, "run_times": {"relaxation_and_ground_state": ["The learned potential PET-OMat, first guess at the structure, which DFT may not use (8 atoms): 10 s on 4 vCPUs (AMD EPYC).", "r²SCAN single point, 8 runs (8 atoms): from 9 s (240 k-points, light settings) to 28 s (240 k-points, spin-polarised, light settings) on 4 vCPUs (AMD EPYC), summing to 2.4 min.", "r²SCAN single point, 3 runs: from 10 s (8 atoms, 616 k-points) to 18 s (16 atoms, 120 k-points, spin-polarised, light settings) on 16 vCPUs (AMD EPYC), summing to 45 s.", "r²SCAN relaxation (8 atoms, 294 k-points, 7 steps): 26 s on 16 vCPUs (AMD EPYC).", "r²SCAN single point with band energies (8 atoms, 300 k-points, bands at 465 k-points): 10 s on 16 vCPUs (AMD EPYC).", "Together these used 32 vCPU-minutes."]}}